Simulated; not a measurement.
{"formula": "MgCdSi2As4", "space_group": "I-4", "property": "point defect", "of": {"defect": "Si vacancy", "site": ["Si", "2d", 0, 0.5, 0.75]}, "method": {"name": "r²SCAN supercell at one k-point, searched from several starting structures in PBEsol, corrected for its size, and set against HSE06's band edges", "program": "VASP 6.6.1, with our DFT code for the band edges and the permittivity, and pydefect 0.10.1 for the correction", "known_error": "This sort of defect wasn't checked systematically, but donors' levels deeper than 0.1 eV were 0.4 eV from measured ones on average, and anion vacancies' 0.6 eV, and localised holes were up to 0.8 eV too deep; formation energies were 0.5 eV off for Schottky and Frenkel pairs, nearly all in halides, and a like calculation of neutral oxygen vacancies was 0.8 eV off."}, "notes": ["At a charge of −2 or above, the vacancy's holes can bond the anions around it in many ways. So further starting structures brought those anions together, or moved one towards the empty site. The most promising new structures, if any, were also relaxed in r²SCAN, and count where it finds them clearly lower. A still lower one isn't ruled out.", "The remaining notes are on the crystal's structure and ground state.", "The gap in r²SCAN is typically 20 to 30% too narrow, by our tests."], "caution": "Some of these results are doubtful; see the notes after them.", "structure": {"cell": {"a": 5.913, "c": 10.823}, "sites": [["Mg", "2a", 0, 0, 0], ["Cd", "2c", 0, 0.5, 0.25], ["Si", "2b", 0, 0, 0.5], ["Si", "2d", 0, 0.5, 0.75], ["As", "8g", 0.2114, 0.2535, 0.6229]], "relaxed_in": "r²SCAN", "starting_structure": "a calculated one from the Open Quantum Materials Database"}, "values": {"host_band_gap_eV": 1.88, "stable_charges": [2, 1, 0, -3, -4], "further_charges_may_be_stable": true, "transition_levels": [{"charges": "+2/+1", "above_valence_band_eV": 0.52, "below_conduction_band_eV": 1.36}, {"charges": "+1/0", "above_valence_band_eV": 0.53, "below_conduction_band_eV": 1.35}, {"charges": "0/-3", "above_valence_band_eV": 1.33, "below_conduction_band_eV": 0.56}, {"charges": "-3/-4", "above_valence_band_eV": 1.71, "below_conduction_band_eV": 0.18, "kind": "hole localised at the defect"}], "formation_energy_with_fermi_level_at_valence_band_top_eV": {"+3": 1.92, "+2": 1.18, "+1": 1.7, "0": 2.23, "-1": 3.65, "-2": 4.93, "-3": 6.21, "-4": 7.92}, "formation_energy_with_fermi_level_in_mid_gap_eV": 2.23, "growth_for_these_energies": {"favours_the_defect": "most", "chemical_potentials_from_elements_at_0_K_eV": {"Si": -0.29}, "in_equilibrium_with": ["solid CdSiAs₂ from the Materials Project", "solid Mg₃As₂ from the Materials Project", "solid MgAs₄ from the Materials Project"]}, "opposite_growth": {"chemical_potentials_from_elements_at_0_K_eV": {"Si": 0.0}, "in_equilibrium_with": ["elemental Si"], "adds_to_formation_energy_eV": 0.29}, "unpaired_electrons": {"+2": 0, "+1": 1, "0": 0, "-3": 1, "-4": 0}, "capture_of_a_carrier": {"charge_before": 1, "captures": "electron", "zero_phonon_line_eV": 1.35, "relaxation_energy_eV": 0.5, "mean_phonon_energy_meV": 24, "huang_rhys_factor": 21.0, "classical_barrier_to_nonradiative_capture_eV": 0.36, "emission_peak_if_radiative_eV": 0.85, "emission_width_at_300_K_eV": 0.39}}, "ground_state": {"method": "r²SCAN", "program": "our DFT code", "energy_above_hull_meV_per_atom": 0, "magnetic_order": "none"}, "notes_on_the_results": {"notes": ["Charges from +4 to −4 were calculated, in a supercell of 48 atoms whose images lie 10.8 Å apart. There, at one mean-value k-point, away from Γ, VASP relaxed 53 defect structures with PBEsol, and then, with r²SCAN, the best at each charge that the defect held. A relaxation stops, often at its first step in the second functional, once it is predicted to gain under 4 meV more in the first or 8 meV in the second, and that gain is counted. One that runs out of steps may have up to 50 meV left. The size correction (after Kumagai and Oba) uses a static permittivity of 12.0 to 12.3 by axis. Of two sites it is on the one that is lowest at a charge of −4, by 0.07 eV in PBEsol. Its other charges were started only there, and on another site its levels may differ.", "Aligned by the mean electrostatic potential, HSE06's valence-band top lies 0.21 eV below r²SCAN's, and its conduction-band bottom 0.10 eV above r²SCAN's, whose gap is 1.57 eV with the supercell's settings. Unless it is said below, a deep level stays put while those edges move, so its depth changes by that edge's shift.", "The level (0/−3) takes more than one electron at once, but there the charge −1 lies 0.10 eV higher and −2 lies 0.05 eV higher, so near that a negative U isn't shown. At the level (−3/−4) the hole is localised on and around one As (one with 1 Cd, 1 Mg and 1 Si neighbours). Its energy is taken from the orbital that it empties, in the distorted cell with that orbital filled, since r²SCAN would spread it out, and moves with the valence-band top from r²SCAN to HSE06. In our tests holes that spread this far over their neighbours came out 0.2 to 0.3 eV too deep in a cell of the usual size.", "At a charge of −4, its 4 nearest As (at first 2.36 Å away) move about 0.2 Å inwards. At a charge of 0, one As atom nearby moves 2.2 Å, into the empty site, and then has 3 As at 2.45 to 2.49 Å. At a charge of +1, with one unpaired electron and 41% of the atoms' spin on one Si, one As atom nearby moves 2.1 Å, into the empty site, and then has 3 As at 2.45 to 2.48 Å. At a charge of +2, one As atom nearby moves 2.1 Å, into the empty site, and then has 3 As at 2.45 to 2.47 Å. At a charge of −3 the defect has the localised hole. 37% of its orbital is on one As, with 22% in all on two more As nearby. The first As's bond to Si, of 2.28 Å, lengthens by 0.03 Å, its bond to Mg, of 2.56 Å, hardly changes, and its bond to Cd, of 2.59 Å, lengthens by 0.05 Å. The As moves 0.19 Å relative to those neighbours.", "At a charge of +1 the defect can capture an electron from the conduction-band bottom, which frees 1.35 eV. The atoms then move, by 5.4 amu^½ Å in mass-weighted distance, and give 0.50 eV to phonons, so the emission peaks at 0.85 eV. Of that relaxation, 0.03 eV is the correction for the cell's size, mostly for the ions' polarisation beyond it. The motion and its forces are only those within the cell. By the forces that set off that motion, the phonons' mean energy is 24 meV, and so the Huang–Rhys factor is 21. That makes the band 0.26 eV wide at half its height in the cold, and 0.39 eV at 300 K. The two states' parabolas cross 0.36 eV up, which is the classical barrier to capture without light. Any error in HSE06's gap passes into these energies. Stiff modes rule the phonons' mean energy, so the Huang–Rhys factor is a lower bound. In our tests in GaN, this method's emission peaks were 0.15 to 0.9 eV too low.", "With the Fermi level at the valence-band top, the formation energy is 2.63 eV at a charge of +4. By these runs that charge is never stable, and in a larger cell the defect may not keep it.", "At a charge of +3, where it isn't stable, the last carriers may be the band's own, which only so small a cell holds near the defect. The size correction reaches 3.0 eV, so the energy at a charge of −4 is less sure. The charge +1 is stable by only 0.01 eV, which is within this method's error, so it may not be stable at all. At a charge of 0, +1 and +2 it has in effect become As on Si's site beside a vacancy of As. No barrier to that change was calculated, so a plain vacancy may persist, with other levels. Only the nearest neighbours are listed, so longer bonds may be left out."]}, "run_times": {"this_property": ["Our DFT code, r²SCAN single point (8 atoms, 4×4×4 k-mesh): 8 s on 4 vCPUs (Intel Xeon 6975P-C).", "Our DFT code, HSE06 single point with band energies (8 atoms, 4×4×4 k-mesh, bands at 4 k-points): 51 s on 16 vCPUs (Intel Xeon).", "Our DFT code, r²SCAN single point with band energies (8 atoms, 5×5×5 k-mesh, bands at 4 k-points): 10 s on 4 vCPUs (Intel Xeon Platinum 8259CL).", "Our DFT code, r²SCAN DFPT Γ-point phonons, permittivity and Born charges with their ground state (8 atoms, 75 k-points, 7×7×7 k-mesh for the density and further k-points of its own for the field's response): 2.8 min on 4 vCPUs (Intel Xeon 6975P-C).", "pydefect, finite-size charge corrections, 61 runs: 1 to 4 s each on 4 vCPUs, summing to 2.6 min.", "Its runs, timed or not, include those on the perfect crystal, and any on an element, but not those behind its hull of competing phases."]}}